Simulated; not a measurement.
{"formula": "Co1.5Ni0.5MnSn", "space_group": "Fm-3m", "property": "random alloy", "of": {"alloy": "(Co1-xNix)2MnSn", "x": 0.25}, "method": {"name": "r²SCAN on a special quasirandom cell of 64 atoms, at 0 K and without the entropy of mixing", "program": "The DFT code, and icet 4.0 for the arrangement", "known_error": "We have no test on such alloys, and in our tests on eight alloys of two metals, the mixing energy missed the measured or fitted one by 17 meV per atom on average, and by 48 in Cu–Au."}, "notes": ["In our tests on metals, r²SCAN made strong magnets' moments 14% too large on average, and gave moments to many that have no magnetic order, which can also shift a mixing energy.", "The distances are means over each shared site's 8 nearest atoms.", "r²SCAN puts the magnetic metals Cr, Fe and Co too low in energy beside many of their compounds, so one that has been made can seem unstable, most of all where that element is among its competing phases. In our tests, the formation energies of CoSb, Co₂P, Zr₂Co, HfCo₂, FeGe, FeSi and Cr₃Si lay about 0.1 to 0.2 eV per atom above measured ones, but those of Pt's alloys with Cr or Fe (CrPt₃, FePt, FePt₃ and Fe₃Pt) lay about as far below. r²SCAN puts grey tin, the reference for Sn, about 0.1 eV per atom too far below white tin, the metal (against the real difference in Mehl et al., arXiv:2010.07168). So a metal's formation energy can be about 0.1 eV too high for each Sn atom, as our fit to measured intermetallics also finds, with a wide scatter. That changes its energy above the hull only where elemental Sn is a competing phase."], "structure": {"cell": {"a": 5.988}, "sites": [[{"Co": 0.75, "Ni": 0.25}, "8c", 0.25, 0.25, 0.25], ["Mn", "4a", 0, 0, 0], ["Sn", "4b", 0.5, 0.5, 0.5]], "relaxed_in": "r²SCAN", "starting_structure": "one between the relaxed Co2MnSn and Ni2MnSn, both begun in the structure of Co2MnSn, which is a measured one from the Crystallography Open Database"}, "values": {"mixing_energy_meV_per_atom": -30.0, "interaction_parameter_eV_per_shared_site": -0.32, "formation_energy_eV_per_atom": -0.189, "net_spin_moment_μB_per_atom": 1.38, "mean_sizes_of_spin_moments_in_atomic_spheres_μB": {"Co": 1.28, "Ni": 0.53, "Mn": 3.56}, "density_g_per_cm3": 9.01, "volume_Å3_per_atom": 13.42, "volume_above_vegards_law_percent": 1.0, "mean_nearest_neighbour_distances_Å": {"Co–Mn": 2.59, "Co–Sn": 2.59, "Ni–Mn": 2.61, "Ni–Sn": 2.61}}, "ground_state": {"method": "r²SCAN", "program": "dft", "energy_above_hull_meV_per_atom": 0}, "notes_on_the_results": {"notes": ["Among measured and predicted phases the hull is of Co2MnSn (Fm-3m) and MnCoNiSn (F-43m), and lies 15 meV per atom below the end members in this structure, from which the mixing energy is taken. The alloy lies below that hull.", "The mixing energy takes the end members on their usual meshes, and would be −30.0 meV per atom with them on the cell's own k-points. In our tests on small cells of metals, the k-points left errors of up to 4 meV per atom in the mixing energy.", "The cell's spins were started in the ferromagnetic order that was found for Co2MnSn, but any on Ni as they lie in Ni2MnSn. No other start was tried, so a lower state may exist, and a real alloy's spins may be disordered. The mixing energy is taken from each end member's own lowest state, which for Ni2MnSn is ferromagnetic.", "The structure is the supercell's average, in Co2MnSn's symmetry, and the atoms lie up to 0.05 Å from its sites. A learned potential took the relaxation's first steps, and DFT finished it.", "The formation energy is relative to ferromagnetic fcc Co (lower in r²SCAN than its usual form), ferromagnetic fcc Ni, antiferromagnetic δ-Mn (lower in r²SCAN than its usual form) and grey Sn."]}, "run_times": {"this_property": ["r²SCAN single point, 10 runs (spin-polarised): from 4 s (4 atoms, 6×6×6 k-mesh) to 51 s (8 atoms, 864 k-points) on 4 vCPUs, summing to 3.0 min.", "r²SCAN relaxation, 4 runs (spin-polarised): from 6 s (4 atoms, 9×9×9 k-mesh, 4 steps) to 2.0 min (8 atoms, 392 k-points, 9 steps) on 4 vCPUs, summing to 2.9 min.", "r²SCAN relaxation (16 atoms, 200 k-points, spin-polarised, 5 steps): 18 s on 16 vCPUs (AMD EPYC).", "r²SCAN single point, 2 runs (spin-polarised, light settings): 29 s (4 atoms, 1,024 k-points) and 2.6 min (8 atoms, 512 k-points) on 4 vCPUs (Intel Xeon).", "r²SCAN single point with band energies (4 atoms, 16×16×16 k-mesh, bands at 145 k-points, spin-polarised): 16 s on 4 vCPUs (Intel Xeon 6975P-C).", "r²SCAN single point with density of states (4 atoms, 14×14×14 k-mesh, spin-polarised): 5 s on 16 vCPUs (AMD EPYC).", "r²SCAN+SOC single point with density of states (4 atoms, 14×14×14 k-mesh): 2.7 min on 4 vCPUs (AMD EPYC 9R45).", "The learned potential PET-OMat, first guess at the structure, which DFT may not use (4 atoms): 7 s on 4 vCPUs (Intel Xeon).", "r²SCAN single point, 9 runs (spin-polarised): from 4 s (4 atoms, 9×9×9 k-mesh, light settings) to 45 s (16 atoms, 256 k-points, light settings) on 4 vCPUs, summing to 2.3 min.", "r²SCAN single point (64 atoms, 5×5×5 k-mesh, spin-polarised): 11 min on 16 vCPUs (AMD EPYC).", "r²SCAN relaxation, 3 runs (spin-polarised): from 9 s (4 atoms, 9×9×9 k-mesh, 5 steps) to 25 s (4 atoms, 16×16×16 k-mesh, 4 steps) on 4 vCPUs, summing to 48 s.", "r²SCAN relaxation (64 atoms, 4×4×4 k-mesh, spin-polarised, 4 steps): 7.1 min on 16 vCPUs (AMD EPYC).", "r²SCAN single point with band energies (4 atoms, 16×16×16 k-mesh, bands at 145 k-points, spin-polarised): 15 s on 4 vCPUs (Intel Xeon 6975P-C).", "The learned potential PET-OMat, relaxations of the shaken end members, with the choice of their supercell (64 atoms): 18 s on 4 vCPUs (Intel Xeon).", "icet and the learned potential PET-OMat, search for a special quasirandom structure, and its relaxation to start DFT from (64 atoms): 19 s on 4 vCPUs (Intel Xeon).", "Together these used 6.0 vCPU-hours.", "Of these, the runs added for a random alloy's supercell (methods run: r²SCAN, a learned potential) used 5.8 vCPU-hours.", "A calculation may also rest on runs that weren't added for it.", "Its runs, timed or not, include those on its pure end members."]}}